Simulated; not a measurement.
{"film": "amorphous In–Ga–Zn oxide (In:Ga:Zn = 4:2:3)", "defect": "an oxygen vacancy", "method": "Plane-wave PAW DFT in VASP 6.6.1, with the potentials In_d, Ga_d_GW, Zn, O and H, at 450 eV, in a periodic amorphous cell of about 72 metal atoms, made self-consistent at the one k-point (¼, ¼, ¼). Each run begins with a rough one in PBEsol, which in a charged cell gives a BRMIX warning, as it starts from neutral atoms. Every run is a single point at a structure that r²SCAN relaxed in our DFT code, in a cell that a learned potential had quenched. A defect's structure is a minimum from a search about one site. It needn't be the lowest there, nor its charge the stable one. The cell has one defect for about 100 O, and a uniform background cancels any charge. Its O are matched to the perfect film's by the least movement, which also names any vacant site, and a distance from the defect is from the nearest of that site and its H. The O K edge is the absorption of X-rays by one O's 1s electron, in the dipole approximation, as the mean of three polarisations. The cell is made self-consistent, without spin, with a whole 1s electron or half of one taken from that O and from the cell, in the meta-GGA r²SCAN or LAK. With that density held, the empty levels are found at four special k-points. A line's energy is its level, plus the cost in total energy of the whole hole in the same functional, plus one constant for each method, which puts crystalline ZnO's highest peak at 537.6 eV, the median of seven published spectra, which span 1.1 eV. Lines are Gaussians, 1 eV wide at half height, and there are no vibrations or excitations of a second electron. Everything is for 528 to 548 eV. The edge is where the cross-section first reaches 0.25 Mb, the mean energy is weighted by it, and a peak is a maximum that stands out by 3% of the highest. An initial-state shift is the depth of r²SCAN's 1s level with no hole, less the mean in the perfect cell. For that, the levels of the half of the atoms that lie furthest from the defect are aligned with the perfect cell's. The O is the hydroxyl's, or at a vacancy the one within 4 Å whose level the vacancy changes most, up or down. It's compared with the O at the same site of the perfect film. A film's spectrum would be the mean over all its O. The initial-state shifts aren't corrected for the charged defect's periodic images or background. In, Ga and Zn count as bonded to O within 2.65, 2.35 and 2.5 Å, and to H within 2.45, 2.2 and 2.25, and H to O within 1.3.", "film's_making": "The film is modelled by 6 cubic, periodic and stoichiometric cells of 168 atoms, with no surface and no hydrogen of their own. A learned potential cooled each from a melt, at 10 K/ps from 1,900 to 700 K, at no pressure. 2 more of this film's cells were dropped for beginning to crystallise. r²SCAN relaxed the cells to zero pressure, though a cube keeps a shear stress of about 1 GPa, and aged them: it put a vacancy (neutral, and +2) or a proton at each O, or a hydride beside each metal atom, relaxed, undid that and relaxed again, and kept any form that was over 0.04 eV lower with no O–O or metal–metal bond. A wider search can still find lower ones. A sputtered or ALD film isn't made so, and its structure may differ.", "known_errors": "At three sites in r²SCAN with a whole hole, a 3×3×3 mesh in place of the four k-points changed the cross-section by 1% on average, and moved the edge and peaks by at most 0.1 eV, though a faint peak can come or go. No larger cell was tried, and no second code has repeated a spectrum.", "lab_check": "Six measured peaks of crystalline β-Ga₂O₃, In₂O₃ and Mg(OH)₂ were compared with our nearest ones. On the scale that we had fixed beforehand, from the highest peaks of ZnO and MgO, r²SCAN's with a whole hole were 1.0 eV off on average, or 30% of the peaks' spacing, which misses our bar of 15%. That matched different peaks of MgO, so after seeing the spectra we set the scale here on ZnO alone. On it the miss is 0.5 eV (15%) with a whole hole in either functional, which is no fresh test. Half a hole does as well on the oxides, but gives no separate first peak in the hydroxide. The heights weren't checked, and we found no measured spectrum of a film like these or of a defect.", "series": "O K edges: oxygen vacancies in amorphous In–Ga–Zn oxide (In:Ga:Zn = 4:2:3)", "cell": {"name": "cell 1, site 167", "atoms_with_no_defect": "In32 Ga16 Zn24 O96", "side_Å": 12.83, "film's_density_g/cm³": 6.04}, "charge": "+2", "metals_about_the_vacant_site_in_the_perfect_film": "In2GaZn", "atoms_within_4_Å_of_the_defect_or_described_below,_by_their_numbers_in_this_cell,_xyz_in_Å": "the vacant site: 0.00 0.00 0.00; O 99: -0.27 1.57 -1.00; Ga 32: -0.46 1.83 0.80; In 18: 0.70 -0.03 -1.98; O 113: -1.02 0.58 2.01; In 23: -2.01 -0.97 1.05; Zn 68: 1.60 -1.91 0.62; O 156: 1.36 -2.02 -1.32; O 101: -0.34 -2.31 1.54; O 114: -0.95 -1.09 -2.48; O 150: 1.17 2.18 1.56; O 137: 2.99 -0.45 0.62; O 139: -3.06 0.52 -0.13; Zn 48: -0.55 -2.79 -1.38; O 152: -2.53 -2.14 -0.60; O 107: 2.57 1.02 -1.93; Zn 60: 2.58 0.91 2.07; In 5: -2.94 -0.49 -2.07; Zn 54: -2.57 2.40 -0.94; Ga 42: -0.24 0.44 3.68; O 144: -1.78 3.13 0.95; O 146: 1.45 -0.24 3.44; Ga 41: 3.67 0.94 -0.51", "O": "atom 113", "is": "the most changed O within 4 Å", "neighbours_(and_how_many_O_each_metal_has)": "Ga at 1.82 Å (4 O), Ga at 1.85 Å (4 O), In at 2.07 Å (5 O)", "from_the_defect_Å": 2.33, "in_the_perfect_film": "Ga at 1.83 Å (4 O), Ga at 1.97 Å (5 O), In at 2.15 Å (6 O)", "moved_from_there_Å": 0.39, "initial-state_shift_in_r²SCAN_eV": 0.22, "of_which_the_change_from_the_perfect_film_eV": 0.62, "absorption_in_the_perfect_film": {"cross-section_in_Mb_at_every_0.5_eV_from_528_eV": {"r²SCAN, whole hole": "0.00 0.00 0.00 0.00 0.00 0.01 0.03 0.08 0.17 0.30 0.48 0.76 1.01 1.04 0.87 0.74 0.72 0.73 0.72 0.75 0.86 0.89 0.85 0.81 0.79 0.72 0.63 0.54 0.45 0.34 0.27 0.26 0.27 0.25 0.25 0.27 0.29 0.33 0.34 0.35 0.36", "r²SCAN, half a hole": "0.00 0.00 0.00 0.00 0.01 0.03 0.07 0.12 0.19 0.29 0.45 0.67 0.86 0.92 0.90 0.85 0.85 0.82 0.79 0.89 0.96 0.98 0.98 1.00 1.00 0.97 0.90 0.83 0.67 0.46 0.37 0.35 0.32 0.31 0.31 0.32 0.36 0.36 0.38 0.40 0.40", "LAK, whole hole": "0.00 0.00 0.00 0.00 0.00 0.01 0.03 0.09 0.17 0.29 0.47 0.72 0.97 1.04 0.88 0.73 0.70 0.71 0.69 0.73 0.83 0.85 0.80 0.76 0.75 0.69 0.61 0.53 0.44 0.35 0.28 0.26 0.27 0.25 0.25 0.26 0.29 0.32 0.33 0.35 0.36"}, "peaks_in_eV_(and_Mb)": {"r²SCAN, whole hole": "534.3 (1.07), 538.4 (0.90)", "r²SCAN, half a hole": "534.6 (0.92), 539.8 (1.00)", "LAK, whole hole": "534.4 (1.05), 538.4 (0.86)"}, "edge_eV": {"r²SCAN, whole hole": 532.33, "r²SCAN, half a hole": 532.33, "LAK, whole hole": 532.35}, "mean_energy_eV": {"r²SCAN, whole hole": 538.61, "r²SCAN, half a hole": 538.95, "LAK, whole hole": 538.62}}, "absorption_with_the_defect": {"cross-section_in_Mb_at_every_0.5_eV_from_528_eV": {"r²SCAN, whole hole": "0.00 0.00 0.00 0.00 0.00 0.00 0.02 0.06 0.14 0.26 0.35 0.48 0.69 0.89 0.94 0.92 0.92 0.91 0.91 0.87 0.81 0.79 0.79 0.70 0.60 0.59 0.59 0.52 0.47 0.48 0.48 0.41 0.36 0.36 0.36 0.35 0.33 0.34 0.36 0.36 0.34", "r²SCAN, half a hole": "0.00 0.00 0.00 0.00 0.00 0.02 0.05 0.11 0.19 0.24 0.32 0.45 0.63 0.72 0.73 0.78 0.89 1.07 1.16 1.05 0.94 0.92 0.90 0.85 0.83 0.84 0.75 0.66 0.64 0.66 0.59 0.50 0.48 0.46 0.44 0.41 0.40 0.41 0.42 0.40 0.38", "LAK, whole hole": "0.00 0.00 0.00 0.00 0.00 0.00 0.02 0.07 0.16 0.26 0.35 0.48 0.67 0.86 0.92 0.91 0.90 0.89 0.86 0.83 0.78 0.77 0.76 0.67 0.57 0.55 0.56 0.50 0.45 0.45 0.46 0.41 0.36 0.36 0.36 0.34 0.32 0.33 0.35 0.36 0.34"}, "peaks_in_eV_(and_Mb)": {"r²SCAN, whole hole": "534.9 (0.94)", "r²SCAN, half a hole": "536.9 (1.16)", "LAK, whole hole": "535.0 (0.92)"}, "edge_eV": {"r²SCAN, whole hole": 532.46, "r²SCAN, half a hole": 532.58, "LAK, whole hole": 532.43}, "mean_energy_eV": {"r²SCAN, whole hole": 539.0, "r²SCAN, half a hole": 539.38, "LAK, whole hole": 538.98}}, "change_from_the_perfect_film_eV": {"edge": {"r²SCAN, whole hole": 0.13, "r²SCAN, half a hole": 0.25, "LAK, whole hole": 0.09}, "mean energy": {"r²SCAN, whole hole": 0.39, "r²SCAN, half a hole": 0.43, "LAK, whole hole": 0.37}}, "run_times": ["r²SCAN ground state, with core levels and field gradients, in VASP, 2 runs (167 to 168 atoms): 425 to 536 s each on 16 vCPUs (AMD EPYC, Intel Xeon).", "r²SCAN single point with a core hole, and its absorption at that density, in VASP, 2 runs (167 to 168 atoms): 1,462 to 2,642 s each on 16 vCPUs (AMD EPYC, Intel Xeon).", "r²SCAN single point with half a core hole, and its absorption at that density, in VASP, 2 runs (167 to 168 atoms): 1,326 to 1,484 s each on 16 vCPUs (AMD EPYC, Intel Xeon).", "LAK single point with a core hole, and its absorption at that density, in VASP, 2 runs (167 to 168 atoms): 2,437 to 2,549 s each on 16 vCPUs (AMD EPYC).", "LAK ground state, with core levels and field gradients, in VASP, 2 runs (167 to 168 atoms): 596 to 1,040 s each on 16 vCPUs (AMD EPYC, Intel Xeon)."]}